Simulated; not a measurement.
{"formula": "La2FePtN", "space_group": "P4/mmm", "property": "relaxed structure and formation energy", "method": {"name": "r²SCAN", "program": "our DFT code", "known_error": "On magnetic metals in our tests, it missed measured formation enthalpies by 0.08 eV per atom and volumes by 2% on average. Its competing phases and elements may have used any of our builds. Put on one zero, their energies agreed within 0.13 meV per atom in nine of ten, but about one magnetic run in fifty ended in another state."}, "notes": ["A learned potential took the relaxation's first steps, and DFT finished it. No distortion of lower symmetry was looked for, except any that an order of spins or orbitals brings, so the crystal may be unstable against one.", "The values with spin–orbit coupling rest on a further run, with no atom moved and the spins started along c. All the others leave it out. In our tests on six compounds, our DFT code and VASP differed by 0.01 eV per atom on average in the coupling's effect on the formation energy.", "The hull is built from a list of measured and predicted phases of these elements, in the same method. Most of those were relaxed by a learned potential and then loosely by DFT, which in a few left the potential's cell as it was.", "In our tests the cohesive energies of 22 transition metals missed by 0.4 eV per atom on average, and a compound carries its elements' errors in proportion.", "The states at the Fermi level are averaged over about 0.1 eV.", "Our list of phases has no other structure of this formula, so none was compared.", "r²SCAN can give a metal moments that are too large, or that the real one lacks, and can choose the wrong order.", "r²SCAN puts the magnetic metals Cr, Fe and Co too low in energy beside many of their compounds, so this crystal's energy above the hull may be too high."], "structure": {"cell": {"a": 5.24, "c": 3.68}, "sites": [["La", "2e", 0, 0.5, 0.5], ["Fe", "1a", 0, 0, 0], ["Pt", "1c", 0.5, 0.5, 0], ["N", "1b", 0, 0, 0.5]], "relaxed_in": "r²SCAN", "before_relaxation": {"source": "a calculated one from the Alexandria database", "space_group": "P4/mmm", "cell": {"a": 5.236, "c": 3.601}, "sites": [["La", "2e", 0, 0.5, 0.5], ["Fe", "1a", 0, 0, 0], ["Pt", "1c", 0.5, 0.5, 0], ["N", "1b", 0, 0, 0.5]]}}, "values": {"formation_energy_eV_per_atom": -0.994, "energy_above_hull_meV_per_atom": 127, "cohesive_energy_eV_per_atom": 5.59, "band_gap_eV": 0.0, "states_at_fermi_level_per_eV_per_atom": 0.54, "unenhanced_sommerfeld_coefficient_mJ_per_K2_per_mol_of_atoms": 1.27, "density_g_per_cm3": 8.92, "volume_Å3_per_atom": 20.21, "magnetic_order": "antiferromagnetic", "kind_of_order_is_decided_in_this_method": true, "net_moment_μB_per_formula_unit": 0.0, "formation_energy_with_spin_orbit_eV_per_atom": -0.98, "band_gap_with_spin_orbit_eV": 0.0, "states_at_fermi_level_with_spin_orbit_per_eV_per_atom": 0.5, "dimensions_of_bonding": 3, "is_polar": false, "nearest_neighbours_Å": {"Fe–N": 1.84, "La–N": 2.62, "La–Pt": 3.2}, "neighbours": {"La": "2 N at 2.62 Å (180° apart), 4 Fe at 3.20 Å, 4 Pt at 3.20 Å and 6 La (2 at 3.68 and 4 at 3.71 Å)", "Fe": "2 N at 1.84 Å (180° apart) and 8 La at 3.20 Å", "Pt": "8 La at 3.20 Å", "N": "2 Fe at 1.84 Å (180° apart) and 4 La at 2.62 Å [NFe₂La₄ octahedron]"}, "shortest_distances_of_other_pairs_Å": {"Fe–Fe": 3.68, "Pt–Pt": 3.68, "Fe–Pt": 3.71}, "lowest_mixture_of_other_formulas": [{"formula": "LaN", "space_group": "I4mm", "share_of_atoms": 0.4, "formation_energy_eV_per_atom": -1.531, "structure_is_from": "our own calculations"}, {"formula": "LaPt", "space_group": "Cmcm", "share_of_atoms": 0.4, "formation_energy_eV_per_atom": -1.273, "structure_is_from": "the Materials Project"}, {"formula": "Fe", "share_of_atoms": 0.2}], "energy_above_that_mixture_meV_per_atom": 127}, "notes_on_the_results": {"notes": ["The formation energy is relative to double hcp La, ferromagnetic bcc Fe, fcc Pt and N₂ molecules.", "The LaN in the mixture lies 12 meV per atom below a measured form, which is in space group Fm-3m (COD 1537959)."]}, "run_times": {"relaxation_and_ground_state": ["The learned potential PET-OMat, first guess at the structure, which DFT may not use (5 atoms): 7 s on 4 vCPUs (AMD EPYC).", "Our DFT code, r²SCAN single point, 17 runs: from 6 s (5 atoms, 90 k-points, spin-polarised) to 30 s (10 atoms, 192 k-points, spin-polarised, light settings) on 4 vCPUs, summing to 4.5 min.", "Our DFT code, r²SCAN single point, 5 runs (spin-polarised): from 7 s (10 atoms, 512 k-points) to 30 s (20 atoms, 90 k-points, light settings) on 16 vCPUs, summing to 1.7 min.", "Our DFT code, r²SCAN relaxation, 2 runs (5 atoms): 18 s (350 k-points, 6 steps) and 33 s (384 k-points, spin-polarised, 7 steps) on 4 vCPUs (Intel Xeon).", "Our DFT code, r²SCAN relaxation, 3 runs (spin-polarised): from 10 s (10 atoms, 192 k-points, 5 steps) to 20 s (20 atoms, 90 k-points, 6 steps) on 16 vCPUs, summing to 43 s.", "Our DFT code, r²SCAN single point (10 atoms, 160 k-points, spin-polarised, light settings): 24 s on 4 vCPUs (Intel Xeon).", "Our DFT code, r²SCAN single point with band energies (10 atoms, 512 k-points, bands at 123 k-points, spin-polarised): 17 s on 16 vCPUs (AMD EPYC).", "Our DFT code, r²SCAN single point with density of states (10 atoms, 108 k-points, 864-point k-mesh for the density of states, spin-polarised): 17 s on 16 vCPUs (Intel Xeon).", "Our DFT code, r²SCAN+SOC single point with density of states (10 atoms, 108 k-points, 864-point k-mesh for the density of states): 32 s on 16 vCPUs (AMD EPYC).", "Together these used 79 vCPU-minutes."]}}